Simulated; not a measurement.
{"formula": "KMgCl3", "space_group": "P4/mbm", "property": "large polarons", "method": {"name": "r²SCAN, by Fröhlich's model and Feynman's solution of it, from the band masses, the Born charges and the vibrations at Γ", "program": "dft", "known_error": "In our tests on six simple semiconductors and halides, the electrons' coupling lay within 20% of the value that follows from measurements in five (listed by Devreese, arXiv:cond-mat/0004497) and was half of it in CuCl (whose measured phonon we took from memory), and holes, edges of d or f bands and compounds of Pb, Bi or Po weren't tested."}, "notes": ["Masses are in electron masses, at the polar phonons' energy from each band edge, and α is the Fröhlich coupling. The model leaves out short-range forces, which can trap a carrier whatever its α.", "The remaining notes are on the crystal's structure and ground state.", "The gap of a halide in r²SCAN is typically 25 to 35% too narrow, by our tests."], "caution": "Some of these results are doubtful; see the notes after them.", "values": {"electron_frohlich_coupling": 4.13, "electron_polaron_binding_meV": 122, "electron_polaron_mass_m_e": 1.1, "hole_frohlich_coupling": 8.62, "hole_polaron_binding_meV": null, "hole_polaron_mass_m_e": null, "mean_longitudinal_polar_phonon_meV": 28}, "structure": {"cell": {"a": 6.912, "c": 5.058}, "sites": [["K", "2c", 0, 0.5, 0.5], ["Mg", "2a", 0, 0, 0], ["Cl", "2b", 0, 0, 0.5], ["Cl", "4g", 0.2006, 0.7006, 0]], "relaxed_in": "r²SCAN", "starting_structure": "a calculated one from the Materials Cloud three-dimensional crystals database, as copied in the data set Massive Atomic Diversity"}, "ground_state": {"method": "r²SCAN", "program": "dft", "energy_above_hull_meV_per_atom": 13, "magnetic_order": "none"}, "notes_on_the_results": {"notes": ["ε∞ is 2.67 and ε₀ is 10.2, and 1/ε∞ − 1/ε₀, as a mean over directions, is 0.277. The longitudinal polar modes that screen most lie between 7 and 43 meV. One mean stands for them only roughly.", "Electrons, at Γ: the conductivity mass is 0.42, and α uses ⟨√m⟩² = 0.42. Summed over the polar modes, α is 4.13, and with a mean phonon of 28 meV the length √(ħ/2mω) is 18.2 Å. The polaron is bound by 122 meV, and its mass is 1.1.", "Holes, at Z: the conductivity mass is 1.6, and α uses ⟨√m⟩² = 1.8, over 2 bands. Summed over the polar modes, α is 8.62, and with a mean phonon of 27 meV the length √(ħ/2mω) is 8.9 Å. The polaron is bound by 295 meV, and its mass is 190. With the band's anisotropy, the coupling is taken to add to the polaron's mass as α = 10.15 would in a round band. The bands' mixing, which is left out, would make the polaron heavier. By direction and band, the masses run from about 0.87 to 12 or more, so one mass stands for them only roughly. The polaron's binding and mass count as no value, since so strongly coupled a carrier may well trap itself and hop, which a large polaron's model doesn't describe.", "The remaining notes are on the crystal's structure and ground state.", "The crystal lies 13 meV per atom above another structure of this formula, one from Alexandria in space group Pnma."]}, "run_times": {"this_property": ["r²SCAN DFPT Γ-point phonons, permittivity and Born charges with their ground state (10 atoms, 48 k-points, further k-points of its own for the field's response): 19 s on 16 vCPUs (AMD EPYC).", "r²SCAN single point with band energies, 2 runs (10 atoms, 48 k-points, bands at 49 k-points): 12 s each on 4 vCPUs (AMD EPYC).", "Together these used 6.7 vCPU-minutes."]}}